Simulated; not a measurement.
{"formula": "Ba2Cu3ScO6", "space_group": "P4/mmm", "property": "relaxed structure and formation energy", "method": {"name": "r²SCAN+U (U = 3 eV on Cu)", "program": "dft", "known_error": "On oxides, oxysalts and halides of mono- and divalent Cu in our tests, each left out of the fit of its elements' energies, it missed measured formation enthalpies by 0.02 eV per atom on average. Its competing phases and elements may have used any of our builds. Put on one zero, their energies agreed within 0.13 meV per atom in nine of ten, but about one magnetic run in fifty ended in another state."}, "notes": ["A learned potential took the relaxation's first steps, and DFT finished it. No distortion of lower symmetry was looked for, except any that an order of spins or orbitals brings, so the crystal may be unstable against one.", "The hull is built from a list of measured and predicted phases of these elements, in the same method. Most of those were relaxed by a learned potential and then loosely by DFT, which in a few left the potential's cell as it was.", "The energies of the metals with a U, and of O₂, F₂ and Cl₂, each have a shift that is fitted to measured formation enthalpies.", "A label such as Cu1 counts that element's sites, in the structure's order.", "The formation energy is relative to bcc Ba, Cu's fitted energy, hcp Sc (ferromagnetic in r²SCAN, unlike the real metal; the moments lower that metal by about 40 meV per Sc atom) and O₂'s fitted energy.", "Our list of phases has no other structure of this formula, so none was compared.", "Its gap is called direct or indirect in the zone of the magnetic cell, which is twice as large as the crystal's primitive cell and folds its bands.", "In our tests on ten oxides and oxychlorides of divalent Cu, the gap in r²SCAN with a U missed measured ones by 0.4 eV on average, and was from 1.0 too narrow to 0.4 too wide.", "r²SCAN+U can choose the wrong magnetic order, or give one to a crystal that really has none."], "caution": "Some of these results are doubtful; see the notes after them.", "structure": {"cell": {"a": 3.794, "c": 11.856}, "sites": [["Ba", "2g", 0, 0, 0.1986], ["Cu", "1c", 0.5, 0.5, 0], ["Cu", "2h", 0.5, 0.5, 0.373], ["Sc", "1b", 0, 0, 0.5], ["O", "2h", 0.5, 0.5, 0.1529], ["O", "4i", 0, 0.5, 0.3886]], "relaxed_in": "r²SCAN+U (U = 3 eV on Cu)", "before_relaxation": {"source": "a calculated one from the Alexandria database", "space_group": "P4/mmm", "cell": {"a": 3.821, "c": 12.122}, "sites": [["Ba", "2g", 0, 0, 0.1989], ["Cu", "1c", 0.5, 0.5, 0], ["Cu", "2h", 0.5, 0.5, 0.3771], ["Sc", "1b", 0, 0, 0.5], ["O", "2h", 0.5, 0.5, 0.1499], ["O", "4i", 0, 0.5, 0.3898]]}}, "values": {"formation_energy_eV_per_atom": -2.124, "energy_above_hull_meV_per_atom": 64, "band_gap_eV": 1.04, "gap_is_direct": false, "least_direct_gap_eV": 1.67, "density_g_per_cm3": 5.9, "volume_Å3_per_atom": 14.22, "magnetic_order": "antiferromagnetic", "kind_of_order_is_decided_in_this_method": true, "net_moment_μB_per_formula_unit": 0.0, "dimensions_of_bonding": 3, "is_polar": false, "nearest_neighbours_Å": {"Cu–O": 1.81, "Sc–O": 2.31, "Ba–O": 2.74}, "neighbours": {"Ba": "8 O (4 at 2.74 and 4 at 2.95 Å)", "Cu1": "2 O at 1.81 Å (180° apart)", "Cu2": "5 O (4 at 1.91 and 1 at 2.61 Å) [CuO₄ square]", "Sc": "8 O at 2.31 Å [ScO₈ cube]", "O1": "2 Cu at 1.81 and 2.61 Å and 4 Ba at 2.74 Å", "O2": "2 Cu at 1.91 Å (169° apart), 2 Sc at 2.31 Å and 2 Ba at 2.95 Å"}, "shortest_distances_of_other_pairs_Å": {"Cu–Cu": 3.01, "Cu–Sc": 3.08, "Ba–Cu": 3.39, "Ba–Sc": 3.57, "Ba–Ba": 3.79, "Sc–Sc": 3.79}, "lowest_mixture_of_other_formulas": [{"formula": "Ba3Cu3Sc4O12", "space_group": "I4/mcm", "share_of_atoms": 0.458, "formation_energy_eV_per_atom": -2.869, "structure_is_from": "the Materials Project"}, {"formula": "BaCuO2", "space_group": "Cmcm", "share_of_atoms": 0.25, "formation_energy_eV_per_atom": -1.914, "structure_is_from": "the Materials Project"}, {"formula": "BaCu2O2", "space_group": "I4_1/amd", "share_of_atoms": 0.208, "formation_energy_eV_per_atom": -1.573, "structure_is_from": "the Materials Project"}, {"formula": "CuO", "space_group": "C2/c", "share_of_atoms": 0.083, "formation_energy_eV_per_atom": -0.813, "structure_is_from": "the Materials Project"}], "energy_above_that_mixture_meV_per_atom": 64}, "notes_on_the_results": {"notes": ["Through its 8 O, Ba shares faces with 4 Ba, 4 Cu and 1 Sc, and corners with 4 Ba, 4 Cu and 4 Sc. Through its 2 O, Cu1 shares corners with 8 Ba and 2 Cu (Cu–O–Cu 180°). Through its 5 O, Cu2 shares faces with 4 Ba, edges with 4 Sc, and corners with 5 Cu (Cu–O–Cu 169 to 180°). Through its 8 O, Sc shares faces with 2 Ba, edges with 8 Cu and 4 Sc, and corners with 8 Ba.", "Occupations of the d shells' natural orbitals, out of 1 for each spin, with U = 3 eV on Cu: Cu1, 1.00 × 4, 0.85 in both spins; Cu2, majority 1.00 × 3, 0.98, 0.97 and minority 1.00 × 3, 0.97, 0.43.", "The electrons with a U may settle in several states, and this is the lowest that a search found in this cell."]}, "run_times": {"relaxation_and_ground_state": ["The learned potential PET-MAD, first guess at the structure, which DFT may not use (12 atoms): 22 s on 4 vCPUs (AMD EPYC).", "r²SCAN+U single point, 15 runs: from 8 s (12 atoms, 50 k-points, spin-polarised) to 51 s (24 atoms, 72 k-points, spin-polarised, light settings) on 4 vCPUs (AMD EPYC), summing to 6.0 min.", "r²SCAN+U single point, 4 runs (spin-polarised): from 8 s (12 atoms, 486 k-points) to 34 s (24 atoms, 128 k-points) on 16 vCPUs, summing to 74 s.", "r²SCAN+U search for the lowest filling of the orbitals, 3 runs (spin-polarised, light settings): from 9 s (24 atoms, 8 k-points) to 43 s (12 atoms, 16 k-points) on 4 vCPUs (AMD EPYC), summing to 63 s.", "r²SCAN+U relaxation, 3 runs (spin-polarised): from 21 s (12 atoms, 256 k-points, 8 steps) to 58 s (12 atoms, 256 k-points, 7 steps) on 16 vCPUs, summing to 2.2 min.", "r²SCAN+U single point with band energies, 4 runs (24 atoms, 128 k-points, spin-polarised): from 14 s (bands at 6 k-points) to 44 s (bands at 43 k-points) on 16 vCPUs, summing to 98 s.", "Together these used 1.8 vCPU-hours."]}}